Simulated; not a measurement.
{"formula": "Cs2Ag2BaCl6", "space_group": "C2/m", "property": "Bader charges", "method": {"name": "r²SCAN+rVV10, with Bader's analysis of the density", "program": "our DFT code", "known_error": "In our tests on over 100 crystals, our DFT code's and VASP's mean charges of an element differed by 0.01 e in the median, and by about 0.3 e at most, in perchlorates, where our DFT code's match a calculation with all the electrons."}, "notes": ["A Bader charge is not an oxidation state: in a salt it's usually smaller, and in an alloy it also counts how the atoms share the space.", "Our own script averages the atoms' charges, and gives any maximum of the density on a bond between two like atoms of a non-metal or metalloid to those atoms.", "The remaining notes are on the crystal's structure and ground state.", "r²SCAN+rVV10 puts Cu's and Ag's filled d levels too high, so such a compound's gap is typically 1 to 2 eV too narrow, and can close."], "values": {"mean_charges_e": {"Cs": 0.88, "Ag": 0.55, "Ba": 1.6, "Cl": -0.74}, "mean_basin_volumes_Å3": {"Cs": 40.6, "Ag": 23.6, "Ba": 27.5, "Cl": 35.1}}, "structure": {"cell": {"a": 14.325, "b": 7.583, "c": 7.668, "beta": 116.9}, "sites": [["Cs", "4i", 0.2375, 0, 0.6929], ["Ag", "4i", 0.4263, 0, 0.3025], ["Ba", "2a", 0, 0, 0], ["Cl", "4i", 0.2351, 0, 0.1458], ["Cl", "8j", 0.0578, 0.2614, 0.3281]], "relaxed_in": "r²SCAN+rVV10", "starting_structure": "a calculated one from the Alexandria database"}, "ground_state": {"method": "r²SCAN+rVV10", "program": "our DFT code", "energy_above_hull_meV_per_atom": 87, "magnetic_order": "none"}, "run_times": {"this_property": ["Our DFT code, r²SCAN+rVV10 single point with Bader charges (11 atoms, 120 k-points): 15 s on 16 vCPUs (Intel Xeon)."]}}